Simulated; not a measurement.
{"formula": "Gd3IrGa2AlGe2", "space_group": "Amm2", "property": "Mössbauer parameters", "of": {"nucleus": "155Gd"}, "method": {"name": "r²SCAN", "program": "dft", "known_error": "In our tests its isomer shifts missed 17 measured ones by 0.02 mm/s on average, of a range of 0.7."}, "notes": ["The parameters are for atoms at rest. Velocities are for the γ ray of 86.5 keV. The coupling is eQVzz, for the ground level's tabulated quadrupole moment Q of +1270 mb (Stone, IAEA, INDC(NDS)-0833, 2021). A site's number counts its element's sites in the structure's order.", "The isomer shift is against a source in SmPd₃, from the density at the nucleus by a straight line that is fitted to the measured shifts of 17 sites. Thirteen of those sites are in closely related silicides, and none is in an oxide. In our tests on three metals, Vzz was 0.4 to 1.6 times the measured one.", "Spin–orbit coupling is left out, which can move the gradients at and beside Gd and Ir. In our tests it moved some heavy elements' by next to nothing, and Bi's in Bi₂Se₃ by over half.", "The gradients are those of the magnetic state, whose order, uneven filling of the orbitals or slight distortion can give a site a gradient or an asymmetry that the structure's symmetry forbids.", "Where the asymmetry is near 1, the signs and Vzz's axis say little.", "The remaining notes are on the crystal's structure and ground state.", "r²SCAN can choose the wrong magnetic order in a metal."], "caution": "The crystal's structure or ground state is in some doubt; see the notes after the results.", "structure": {"cell": {"a": 4.241, "b": 12.186, "c": 6.977}, "sites": [["Gd", "2a", 0, 0, 0], ["Gd", "4d", 0, 0.2073, 0.3855], ["Ir", "2a", 0, 0, 0.583], ["Ga", "4e", 0.5, 0.115, 0.7024], ["Al", "2b", 0.5, 0, 0.3653], ["Ge", "4e", 0.5, 0.1646, 0.0923]], "relaxed_in": "r²SCAN", "starting_structure": "a calculated one from the Open Quantum Materials Database"}, "values": {"sites": {"Gd1": {"isomer_shift_mm_per_s": 0.43, "quadrupole_coupling_mm_per_s": 1.95, "Vzz_1e21_V_per_m2": 4.43, "asymmetry": 0.19, "Vzz_axis": "along a"}, "Gd2": {"isomer_shift_mm_per_s": 0.43, "quadrupole_coupling_mm_per_s": 2.19, "Vzz_1e21_V_per_m2": 4.98, "asymmetry": 0.94, "Vzz_axis": "along a"}}, "mean_isomer_shift_mm_per_s": 0.43}, "ground_state": {"method": "r²SCAN", "program": "dft", "energy_above_hull_meV_per_atom": 9, "magnetic_order": "antiferromagnetic", "kind_of_order_is_decided_in_this_method": false}, "notes_on_the_results": {"notes": ["No hyperfine field is given, since in our tests at Eu and Gd its contact part was 3 to 8 times the whole measured field.", "The remaining notes are on the crystal's structure and ground state.", "The magnetic order is undecided, since the lowest states are too close to rank with confidence."]}, "run_times": {"this_property": ["r²SCAN single point with electric field gradients, 2 runs (18 atoms, spin-polarised): 79 s (240 k-points) and 2.2 min (576 k-points) on 16 vCPUs (Intel Xeon)."]}}